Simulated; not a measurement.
{"formula": "Sr6CrRu2O12", "space_group": "C2/m", "property": "lattice thermal conductivity", "of": {"temperature_K": 300}, "method": {"name": "harmonic phonons by finite displacements in r²SCAN+U", "program": "The DFT code for the forces and phonopy 4.13 for the interpolation, with our own scripts for the force constants and sums"}, "notes": ["The electrons are smeared by 0.15 eV, which weakens any anomaly that comes from the Fermi surface.", "r²SCAN can invent an imaginary mode in a magnetic metal: in our test it gave a stable ferromagnet (hcp Co) a large one, in two programs.", "The k-points can move a metal's low modes far: in our tests a denser mesh raised one by half in one metal, and made a large imaginary one real in another.", "Wavevectors q are in the reciprocal axes of the conventional cell.", "The remaining notes are on the crystal's structure and ground state.", "r²SCAN+U can choose the wrong magnetic order, or give one to a crystal that really has none."], "caution": "Some of these results are doubtful; see the notes after them.", "values": {"conductivity_W_per_m_K": null}, "structure": {"cell": {"a": 16.472, "b": 5.49, "c": 6.868, "beta": 113.56}, "sites": [["Sr", "4i", 0.1152, 0, 0.7077], ["Sr", "4i", 0.2115, 0, 0.289], ["Sr", "4i", 0.4517, 0, 0.7117], ["Cr", "2a", 0, 0, 0], ["Ru", "4i", 0.3346, 0, 1.0004], ["O", "4e", 0.25, 0.25, 0], ["O", "4i", 0.0541, 0, 0.3218], ["O", "4i", 0.2804, 0, 0.6809], ["O", "4i", 0.3862, 0, 0.3186], ["O", "8j", 0.083, 0.2502, -0.0002]], "relaxed_in": "r²SCAN+U (U = 1 eV on Cr)", "starting_structure": "a guess, made by putting other elements into another crystal's structure, and relaxing or resizing it with learned potentials"}, "ground_state": {"method": "r²SCAN+U", "program": "dft", "energy_above_hull_meV_per_atom": 6, "magnetic_order": "ferrimagnetic", "kind_of_order_is_decided_in_this_method": false}, "notes_on_the_results": {"notes": ["No conductivity was calculated, since the Boltzmann equation needs every phonon to be real.", "Harmonic force constants are symmetric, but those from this crystal's frozen waves depart from that by up to 0.56 eV/Å², where under 0.01 is usual. So the waves' forces are unsound, perhaps because the electrons didn't keep one state as the atoms moved, and they don't show whether the crystal would distort. None of the spectrum's numbers counts as a value.", "The imaginary modes weren't calculated again with more k-points, although too few can make one where the bands are steep.", "There are imaginary modes at 2 of the 6 wavevectors that were calculated. The lowest calculated mode is 137i cm⁻¹ at the zone-boundary point q = (1, 0, 0). It has 50% of its kinetic energy on O, 27% on Sr and 23% on Ru, and moves the atoms mostly along b. O moves furthest.", "The remaining notes are on the crystal's structure and ground state.", "The magnetic order is undecided, since the lowest states are too close to rank with confidence.", "The crystal comes out as a metal with its U, which suits insulators: a U favours moments, and an order of charges or orbitals that would open a gap can be missed.", "The ground state leaves out spin–orbit coupling, which is strong on Ru, and can change or remove the moments, and with them the order and any gap."], "on_the_method": {"known_error": "This calculation's forces are unsound, so the errors that the method had in our tests don't apply to it."}}, "run_times": {"this_property": ["r²SCAN+U single point, 173 runs (spin-polarised): from 47 s (21 atoms, 192 k-points) to 11 min (42 atoms, 96 k-points) on 16 vCPUs, summing to 11 h.", "phonopy, phonon spectrum and thermal properties from given force constants (21 atoms): 2 s on 4 vCPUs (AMD EPYC).", "phonopy, phonon density of states from given force constants (21 atoms): 2 s on 4 vCPUs (AMD EPYC).", "Together these used 169 vCPU-hours."]}}